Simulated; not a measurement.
{"property": "core-level binding energies and their shifts (XPS)", "surface": "α-cristobalite SiO₂(101) with 4.9 single silanols per nm²", "species": "InI3 (indium triiodide), adsorbed whole. Its In is bonded to 1 O of the surface. It accepts 2 hydrogen bonds.", "structure_from": "r²SCAN+rVV10 in our DFT code relaxed it, after a search with a learned potential. It's the lowest structure found in which the adsorbate stays whole, and its reactions, which may lead lower, weren't searched for. In that functional it lies at -1.18 eV from the clean slab and the free adsorbate.", "series": ["Core levels after adsorption of compounds of In on α-cristobalite SiO₂(101) with 4.9 single silanols per nm², changing the ligands", "Core levels after adsorption of the compounds MI3 on α-cristobalite SiO₂(101) with 4.9 single silanols per nm², changing the central atom M", "Core levels after adsorption of InI3 on the metals, nitrides and oxides that meet in selective deposition, changing the surface"], "slab": "The slab was cut from the bulk crystal, with two sheets of tetrahedra. Its lowest layers are held at the bulk's places, and their cut bonds are capped with H. Its top was annealed with the learned potential PET-MAD-S 1.6, and r²SCAN+rVV10 then chose among several forms. Here its cell has 64 O, 32 Si, 16 H, In and 3 I in all, on 1.63 nm², which makes 0.61 of the added species per nm².", "definition": "A binding energy is the energy that takes one electron out of that atom's core shell, with the other electrons relaxed and the nuclei held, as in the main line of an X-ray photoelectron spectrum (XPS). It counts from the clean face's vacuum level, with the substrate's own lines held where they are on the clean face, as spectra are aligned in practice. A measured spectrum counts from the sample's Fermi level, and so lies several eV lower, so it's the distances between the lines here, the substrate's included, that compare with one. A shift is this line less the other, so that a positive one is a higher binding energy. Its initial-state part is the change in the depth of the shell's Kohn–Sham level without a hole, and its final-state part is the rest, which is negative where the hole is better screened. Satellites, multiplets and vibrations are left out.", "method": "Plane-wave PAW DFT in VASP 6.6.1, in r²SCAN, HSE06 and PBEsol, all on that one structure, with a cutoff of 450 eV, real-space projectors, Gaussian smearing of 0.05 eV, the Γ point, and the Coulomb kernel cut off across the vacuum. The PAW files are O, Si_GW, H, In_d and I. Each energy is the difference of two self-consistent total energies, with and without the hole (ΔSCF). The hole is spherical and has no spin, and the rest of the core is frozen. The runs have no spin. The electron leaves the slab. Our own classical correction turns the thin slab, with a hole in every cell, into a thick solid with one hole. It treats the hole as a charge in a layered dielectric (after Komsa and Pasquarello, Phys. Rev. Lett. 110, 095505, 2013), whose permittivity is the slab's own answer to a field in r²SCAN. With a hole the bands' fillings are held, with few or no empty bands, so VASP's warnings of too few bands and of their order are expected. The energy is minimised until a step gains under 3 meV, or for at most 16 steps (twice, if those still gain over 30), in PBEsol from the ground state's orbitals, and then in each other functional from the last one's. That aims at the state which grows out of the ground state, though where the hole pulls an empty level down, electrons can drift into it. Charges are Bader's, from critic2, and count the hole's own. They're only a rough guide to a shift, since a hole makes its atom's basin swell, and the border between two atoms of one element moves easily. So a species' gain of Bader electrons overstates what the hole draws from the slab, most of all where its atom is bonded to the surface. A bond here is a distance within about 0.4 Å of the sum of two covalent radii.", "scale": "The calculation gives only differences, so each functional is made to match one measured line of each element, which no shift depends on: In 3d5/2 at 443.9 eV from the Fermi level in indium (as given by the X-Ray Data Booklet), with HSE06 made to match r²SCAN on InMe3 gas instead; I 3d5/2 at 627.56 eV in HI gas (as given by Beach, 1985); O 1s at 539.9 eV in H2O gas (as given by Ozaki et al., 2016); Si 2p3/2 at 107.1 eV in SiH4 gas (our estimate from the 107.3 eV that Ozaki et al., 2016 give for Si 2p, which we take for the doublet's centre). ", "known_errors": "Our lab check was on OH, water and small molecules on oxides, half of them on TiO₂. r²SCAN missed 14 measured shifts between two lines of one element in one sample by 0.30 eV on average, or 11% of their mean size (HSE06 by 0.31 eV and PBEsol by 0.29 eV), and by 1.1 at most, and had the right sign in 14 of the 14 of 0.2 eV or more. It missed 4 distances between lines of unlike elements by 0.34 eV on average, or 0.16% (HSE06 by 0.26 eV and PBEsol by 0.53 eV), and by 0.5 at most. That met our own marks. It had no case like this one, with such a species on this sort of substrate, so these values' errors may be larger. The scale of In is set in a metallic crystal, and carries over to other materials less well. On such scales r²SCAN's binding energies of gases were off from measurements by -0.1 to +0.1 eV for Sn, -1.2 to -0.3 eV for Ti, -1.1 to -0.3 eV for Cr, +0.3 to +0.4 eV for Fe and +0.2 to +0.9 eV for Co (at most 0.3%), and no other element was tested. A distance between such a line and another element's has that error too, and shifts between like compounds should be surer. On the molecules by which we chose the PAW files, r²SCAN's shifts differed on average from those of all-electron PySCF, whose whole core relaxes, by 0.04 eV for In (2%; 3 molecules; 0.08 eV in the final-state part alone), 0.05 eV for I (1%; 3 molecules; 0.32 eV in the final-state part alone), 0.03 eV for O (2%; 8 molecules; 0.05 eV in the final-state part alone) and 0.18 eV for Si (7%; 6 molecules; 0.11 eV in the final-state part alone). In tests on a few insulators and semiconductors, a line moved by 0.03 eV on average and 0.16 at most with the holes twice as far apart, at the same coverage (21 holes, in PBEsol); by 0.03 eV on average and 0.10 at most with a thicker slab (9 holes, in PBEsol); by 0.01 eV on average and 0.08 at most with a finer k-mesh (15 holes, in PBEsol); by 0.03 eV on average and 0.13 at most with a cutoff of 600 eV and exact projectors (9 holes, in r²SCAN). Between our thin slabs of one compound, the distance of the substrate's own lines from each other varies by up to about 0.4 eV (0.7 in SrTiO₃). No shift of a surface species from a free molecule was checked against measurements, and such a one also has the error of the face's vacuum level. The lines are for this coverage, and include the field of the species in the other cells. In three PBEsol tests outside metals, a quarter of the coverage moved a line by 0.14 to 0.37 eV, or 14 to 27% of the species' change to the vacuum level. A line also depends on its structure: bonds 0.02 Å shorter moved one molecule's Hf 4f by 0.22 eV.", "substrate": {"about": "Its own lines are of a hole on one atom near the clean slab's middle, which is only 4 Å under its outermost atoms, moved by their initial-state shifts to the mean of that element's atoms there.", "binding_energy_eV": {"Si 2p3/2": {"r²SCAN": 108.64, "HSE06": 108.69, "PBEsol": 108.4}, "O 1s": {"r²SCAN": 537.97, "HSE06": 537.95, "PBEsol": 537.94}}, "electronic_permittivity_in_the_slab's_middle_in_r²SCAN": 2.2, "change_of_the_vacuum_level_from_the_clean_face's_in_r²SCAN_eV": 0.28}, "lines": [{"line": "In 3d5/2", "atom": "In1", "which_is": "In in InI3, bonded to 3 I, and to O of the surface", "atoms_like_it_with_itself": 1, "bond_lengths_ang": {"I": [2.66, 2.69, 2.69], "surface O": [2.26]}, "height_over_the_clean_face's_outermost_heavy_atom_ang": 2.1, "binding_energy_eV": {"r²SCAN": 451.37, "HSE06": 451.39, "PBEsol": 451.21}, "shifts": [{"from": "free InI3's In bonded to 3 I", "eV": {"r²SCAN": -1.05, "HSE06": -1.08, "PBEsol": -1.07}, "initial-state_part_in_r²SCAN_eV": -0.56, "final-state_part_in_r²SCAN_eV": -0.49}], "in_r²SCAN": {"bader_charge_without_and_with_the_hole_e": [1.25, 1.46], "species'_gain_of_bader_electrons_with_the_hole": 0.09, "correction_for_the_hole's_images_already_included_eV": 2.27}}, {"line": "I 3d5/2", "atom": "I2", "which_is": "I in InI3, bonded to In", "atoms_like_it_with_itself": 3, "bond_lengths_ang": {"In": [2.69]}, "hydrogen_bonds": ["accepted from O, 2.70 Å from the H"], "height_over_the_clean_face's_outermost_heavy_atom_ang": 2.8, "binding_energy_eV": {"r²SCAN": 625.51, "HSE06": 625.53, "PBEsol": 625.53}, "shifts": [{"from": "free InI3's I bonded to In", "eV": {"r²SCAN": -0.82, "HSE06": -0.81, "PBEsol": -0.82}, "initial-state_part_in_r²SCAN_eV": -0.33, "final-state_part_in_r²SCAN_eV": -0.49}], "in_r²SCAN": {"bader_charge_without_and_with_the_hole_e": [-0.43, 0.19], "species'_gain_of_bader_electrons_with_the_hole": 0.09, "range_of_the_like_atoms'_initial-state_shifts_from_this_one_eV": [-0.21, 0.02], "correction_for_the_hole's_images_already_included_eV": 2.3}}, {"line": "O 1s", "atom": "O3", "which_is": "surface O bonded to H and Si, and to In of the species", "atoms_like_it_with_itself": 1, "bond_lengths_ang": {"H": [0.98], "Si": [1.67], "species In": [2.26]}, "hydrogen_bonds": ["donated to O, 2.08 Å from the H"], "height_over_the_clean_face's_outermost_heavy_atom_ang": -0.1, "binding_energy_eV": {"r²SCAN": 539.08, "HSE06": 539.08, "PBEsol": 538.97}, "shifts": [{"from": "the substrate's own line", "eV": {"r²SCAN": 1.11, "HSE06": 1.13, "PBEsol": 1.02}, "initial-state_part_in_r²SCAN_eV": 1.24, "final-state_part_in_r²SCAN_eV": -0.13}], "in_r²SCAN": {"bader_charge_without_and_with_the_hole_e": [-1.49, null], "correction_for_the_hole's_images_already_included_eV": 2.12}}], "agreement_of_the_functionals": {"shifts_whose_sign_they_agree_on": 3, "shifts_whose_sign_they_disagree_on": 0, "their_mean_span": "0.05 eV, or 5% of the shifts' mean size"}, "clean_face's_top_atoms'_binding_energies_in_r²SCAN_eV": ["O bonded to H and Si, 0.3 Å deep: 538.52", "O bonded to 2 Si, 1.3 Å deep: 538.13", "O bonded to 2 Si, 1.9 Å deep: 538.04", "O bonded to 2 Si, 2.9 Å deep: 537.98"], "structure": {"about": "In Å, with z along the outward normal. The atoms with lines are numbered, and the rest of the species and the slab's nearest atoms follow.", "cell_ang": [[12.857, 0.0, 0.0], [-2.052, 12.692, 0.0], [0.0, 0.0, 21.0]], "atoms": ["In1 0.00 0.00 0.00", "I2 -2.01 -1.66 0.66", "O3 0.10 -0.59 -2.18", "I -0.60 2.59 -0.37", "I 2.47 -0.70 0.68", "H 0.09 -1.56 -2.28", "Si 0.27 0.28 -3.59", "O 0.45 -0.84 -4.73", "O -1.07 1.11 -3.86", "O 1.53 1.27 -3.45", "H -3.29 -1.07 -1.64", "H -3.14 2.49 -1.51", "O 0.36 -3.62 -2.51", "H 1.22 -3.70 -2.09", "O 2.62 -2.02 -3.88", "Si 1.49 -2.04 -5.03", "O -3.48 -0.58 -2.45"]}, "run_times": ["the ground state of a slab in VASP, in PBEsol and then r²SCAN and then HSE06, with its answer to a field (116 atoms): 1,131 s on 16 vCPUs (Intel Xeon).", "a core hole of a slab in VASP, in PBEsol and then r²SCAN and then HSE06, 3 runs (116 atoms): 598 to 970 s each on 16 vCPUs (AMD EPYC)."]}